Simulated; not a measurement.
{"formula": "Ba3WO6", "space_group": "Fm-3m", "property": "core-level shift in X-ray photoemission", "of": {"line": "Ba 3d", "reference": "barium, in space group 229"}, "method": {"name": "r²SCAN without spin–orbit coupling, with a core electron taken out of one atom in a supercell of 40 atoms, and the valence electrons relaxed (ΔSCF). Our own script subtracts the reference crystal's result", "program": "VASP 6.6.1, with our DFT code and pydefect 0.10.1 for a charged supercell's images", "known_error": "In our tests on 16 lines of oxides with a gap, 11 shifts were 0.4 to 1.5 eV above the measured ones, by 1.1 on average, and the others, which were Ti's and those of the narrow-gap Bi₂O₂Se, were up to 0.8 below them."}, "notes": ["The hole leaves the supercell charged. The screening part includes a correction of +0.55 eV for its periodic images, with the electrons' permittivity of 4.2 that our DFT code gives in r²SCAN.", "Counted from the valence band's top, as the known error's measurements of such crystals are too, a shift tells as much of that top as of the atom's charge. Counted from the Fermi level, as most spectra are, the line would lie higher by up to that top's real distance from the conduction band. The top is r²SCAN's, whose error differs between kinds of state, so a small shift between two crystals with unlike tops may be the functional's.", "The sites of Ba are numbered as the structure lists them, and a value without a site is the mean over its atoms.", "A positive shift is a higher binding energy than the reference's. The initial-state part is from the level's depth in the ground state, and the screening part is positive where the hole is screened less well than in the reference. Satellites, vibrations and surfaces are left out.", "The level's depth is from the crystal's own cell, and the screening part from two runs of the supercell with the same settings, with the hole and without. There the hole's atom is a species of its own, and the others may have softer PAW files.", "The reference was calculated at its measured structure.", "The remaining notes are on the crystal's structure and ground state.", "A real form can lie above another if it is made at high pressure or temperature. DFT can also misrank two forms, as r²SCAN puts rutile above anatase, and hcp Co above bcc.", "In a wide-gap oxide of Ti, V, Nb, Ta, Mo or W, the gap in r²SCAN is typically 0 to 15% below the measured edge of absorption, by our tests."], "structure": {"cell": {"a": 8.853}, "sites": [["Ba", "4a", 0, 0, 0], ["Ba", "8c", 0.25, 0.25, 0.25], ["W", "4b", 0.5, 0.5, 0.5], ["O", "24e", 0.2831, 0, 0]], "relaxed_in": "r²SCAN", "starting_structure": "a calculated one from the Materials Project"}, "values": {"binding_energy_from_the_valence_band_top_eV": 778.59, "binding_energy_shift_eV": -1.91, "initial_state_part_eV": -3.75, "screening_part_eV": 1.84, "binding_energy_from_the_valence_band_top_by_site_eV": {"Ba1": 776.45, "Ba2": 779.65}, "binding_energy_shift_by_site_eV": {"Ba1": -4.05, "Ba2": -0.85}, "initial_state_part_by_site_eV": {"Ba1": -5.87, "Ba2": -2.7}, "screening_part_by_site_eV": {"Ba1": 1.82, "Ba2": 1.85}, "counted_from": "the valence band's top", "reference_counted_from": "the Fermi level"}, "ground_state": {"method": "r²SCAN", "program": "our DFT code", "energy_above_hull_meV_per_atom": 106, "magnetic_order": "none"}, "notes_on_the_results": {"notes": ["The remaining notes are on the crystal's structure and ground state.", "The crystal lies 106 meV per atom above another structure of this formula, one built by analogy with a form of Sr₃WO₆, in space group P1."]}, "run_times": {"this_property": ["Our DFT code, r²SCAN DFPT permittivity and Born charges with their ground state (10 atoms, 4×4×4 k-mesh, 4×4×4 k-mesh for the field's response in a reduced basis): 1.9 min on 4 vCPUs (Intel Xeon).", "pydefect, image-charge correction: 2 s on 4 vCPUs (AMD EPYC).", "Its runs, timed or not, include those on its reference."]}}